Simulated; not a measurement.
{"formula": "Ba3TiS5", "space_group": "I4/mcm", "property": "point defect", "of": {"defect": "interstitial Ti"}, "method": {"name": "r²SCAN+rVV10 supercell at one k-point, searched from several starting structures in PBEsol, corrected for its size, and set against HSE06's band edges", "program": "VASP 6.6.1, with our DFT code for the band edges and the permittivity, and pydefect 0.10.1 for the correction", "known_error": "This sort of defect wasn't checked systematically, but donors' levels deeper than 0.1 eV were 0.4 eV from measured ones on average, and anion vacancies' 0.6 eV; formation energies were 0.5 eV off for Schottky and Frenkel pairs, nearly all in halides, and a like calculation of neutral oxygen vacancies was 0.8 eV off."}, "notes": ["Charges from +4 to 0 were calculated, in a supercell of 72 atoms whose images lie 11.9 Å apart. There, at one mean-value k-point, away from Γ, VASP relaxed 17 defect structures with PBEsol, and then, with r²SCAN+rVV10, the best at each charge that the defect held. A relaxation stops, often at its first step in the second functional, once it is predicted to gain under 4 meV more in the first or 8 meV in the second, and that gain is counted. One that runs out of steps may have up to 50 meV left. The size correction (after Kumagai and Oba) uses a static permittivity of 14 to 24 by axis.", "Where Ti has a partly filled d or f shell, its levels are less sure, since r²SCAN misplaces such a shell.", "The remaining notes are on the crystal's structure and ground state.", "The gap in r²SCAN+rVV10 is typically 20 to 30% too narrow, by our tests."], "caution": "Some of these results are doubtful; see the notes after them.", "values": {"host_band_gap_eV": 2.21, "stable_charges": [3, 2, 1, 0], "further_charges_may_be_stable": true, "transition_levels": [{"charges": "+3/+2", "above_valence_band_eV": 0.77, "below_conduction_band_eV": 1.44}, {"charges": "+2/+1", "above_valence_band_eV": 1.38, "below_conduction_band_eV": 0.83}, {"charges": "+1/0", "above_valence_band_eV": null, "below_conduction_band_eV": null}], "formation_energy_with_fermi_level_at_valence_band_top_eV": {"+4": -0.46, "+3": -0.68, "+2": 0.09, "+1": 1.46, "0": null}, "formation_energy_with_fermi_level_in_mid_gap_eV": 2.29, "growth_for_these_energies": {"favours_the_defect": "most", "chemical_potentials_from_elements_at_0_K_eV": {"Ti": -1.5}, "in_equilibrium_with": ["solid BaS from the Materials Project", "solid TiS from the Materials Project"]}, "opposite_growth": {"chemical_potentials_from_elements_at_0_K_eV": {"Ti": -4.91}, "in_equilibrium_with": ["solid BaS from the Materials Project", "solid BaS₃ from the Materials Project"], "adds_to_formation_energy_eV": 3.42}, "unpaired_electrons": {"+3": 1, "+2": 2, "+1": 3}, "capture_of_a_carrier": {"charge_before": 1, "captures": "hole", "zero_phonon_line_eV": 1.38, "relaxation_energy_eV": 0.39, "mean_phonon_energy_meV": 31, "huang_rhys_factor": 12.6, "classical_barrier_to_nonradiative_capture_eV": 0.61, "emission_peak_if_radiative_eV": 0.98, "emission_width_at_300_K_eV": 0.36}}, "structure": {"cell": {"a": 8.421, "c": 13.869}, "sites": [["Ba", "4a", 0, 0, 0.25], ["Ba", "8h", 0.1612, 0.6612, 0], ["Ti", "4b", 0, 0.5, 0.25], ["S", "4c", 0, 0, 0], ["S", "16l", 0.1492, 0.6492, 0.3478]], "relaxed_in": "r²SCAN+rVV10", "starting_structure": "a measured one from the Crystallography Open Database"}, "ground_state": {"method": "r²SCAN+rVV10", "program": "our DFT code", "energy_above_hull_meV_per_atom": 0, "magnetic_order": "none"}, "notes_on_the_results": {"notes": ["Aligned by the mean electrostatic potential, HSE06's valence-band top lies 0.33 eV below r²SCAN+rVV10's, and its conduction-band bottom 0.26 eV above r²SCAN+rVV10's, whose gap is 1.61 eV with the supercell's settings. Unless it is said below, a deep level stays put while those edges move, so its depth changes by that edge's shift.", "The level (+1/0) isn't given: a further electron may well be held like the one before it, but this method can't show how deeply. It isn't known whether the defect can turn negative.", "At a charge of +3, with one unpaired electron and 65% of the atoms' spin on one Ti, it has 5 S at 2.32 to 2.68 Å, and 2 S atoms have moved 1.1 to 1.2 Å towards it. At a charge of +2, with two unpaired electrons and 70% of the atoms' spin on one Ti, it has 4 S at 2.37 to 2.44 Å, and one S atom has moved 0.9 Å towards it. At a charge of +1, with three unpaired electrons and 60% of the atoms' spin on one Ti, it has 4 S at 2.40 to 2.50 Å and 1 Ti at 2.92 Å, and one S atom has moved 0.8 Å towards it.", "From its element at 0 K, whatever else that would form, it costs 1.50 eV less.", "At a charge of +1 the defect can capture a hole from the valence-band top, which frees 1.38 eV. The atoms then move, by 3.2 amu^½ Å in mass-weighted distance, and give 0.39 eV to phonons, so the emission peaks at 0.98 eV. Of that relaxation, 0.15 eV is the correction for the cell's size, mostly for the ions' polarisation beyond it. The motion and its forces are only those within the cell. By the forces that set off that motion, the phonons' mean energy is 31 meV, and so the Huang–Rhys factor is 13. That makes the band 0.26 eV wide at half its height in the cold, and 0.36 eV at 300 K. The two states' parabolas cross 0.61 eV up, which is the classical barrier to capture without light. Any error in HSE06's gap passes into these energies. Stiff modes rule the phonons' mean energy, so the Huang–Rhys factor is a lower bound. In our tests in GaN, this method's emission peaks were 0.15 to 0.9 eV too low.", "These further numbers aren't settled. By r²SCAN+rVV10's own states, at +4, +3, +2, +1 and 0, (+1/0) lies 0.16 eV inside the conduction band.", "These numbers aren't settled, and are only for information. With the Fermi level at the valence-band top, the formation energy came out at 3.57 eV or less at a charge of 0. A bound isn't a run's energy, but that of the next charge with a weakly bound carrier added.", "With the Fermi level less than 0.23 eV above the valence-band top its energy is below zero, so it would form until it had pushed the Fermi level back.", "The size correction reaches 1.9 eV, so the energy at a charge of +4 is less sure. Each charge's spin was chosen at a k-point that splits degenerate levels, and in PBEsol unless another came close there, so a higher one may be the true one. Only its likeliest places were calculated, so a lower one may have been missed. Only the nearest neighbours are listed, so longer bonds may be left out."]}, "run_times": {"this_property": ["Our DFT code, r²SCAN single point, 2 runs (18 atoms): 11 s (3×3×3 k-mesh) and 15 s (75 k-points) on 4 vCPUs (AMD EPYC).", "Our DFT code, r²SCAN single point with band energies (18 atoms, 3×3×3 k-mesh, bands at 38 k-points): 11 s on 16 vCPUs (AMD EPYC).", "Our DFT code, r²SCAN single point with band energies, 2 runs (18 atoms): 17 s (75 k-points, bands at 4 k-points) and 19 s (3×3×3 k-mesh, bands at 17 k-points) on 4 vCPUs (AMD EPYC).", "Our DFT code, HSE06 single point with band energies (18 atoms, 3×3×3 k-mesh, bands at 3 k-points): 1.9 min on 16 vCPUs (AMD EPYC).", "Our DFT code, r²SCAN DFPT Γ-point phonons, permittivity and Born charges with their ground state (18 atoms, 32 k-points, further k-points of its own for the field's response): 56 s on 16 vCPUs (AMD EPYC).", "pydefect, finite-size charge corrections, 19 runs: 3 to 4 s each on 4 vCPUs (AMD EPYC), summing to 58 s.", "Its runs, timed or not, include those on the perfect crystal, and any on an element, but not those behind its hull of competing phases."]}}